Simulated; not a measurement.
{"material": "amorphous SiO₂/largely crystalline HfO₂ with an oxide layer of 50% Ge and 50% Ho", "family": "dipole layers between amorphous silica and largely crystalline hafnia", "design": {"dopant": "Ho", "codopant": "Ge", "share": 50}, "added_cations_1e14_per_cm2": {"Ge": 3.63, "Ho": 3.63}, "method": "Learned potentials made this structure. NEP89 quenched the two films, and PET-MAD relaxed them, and then, with every mass set to 25 u, melted the middle of the stack at 5000 K, held it at 3200 K for 4.5 ps, cooled it to 1400 K in 9 ps and then to 100 K, and relaxed it. r²SCAN in our DFT code at 500 eV (PAW, Γ point, dipole correction) then relaxed it for up to 12 steps, towards 0.12 eV/Å. Atoms tagged 0 stayed where the potentials put them, and those tagged 2 moved as one body. The undoped stacks' and crystalline oxides' values were calculated beforehand in our DFT code, with the same PAW files. A threshold shift is the vacuum step of a blank, which is the same stack with a layer of HfO₂, less this stack's. The learned potential is poor for open 4f shells, so it melted Y in place of Ho, and only the DFT relaxation tells the two apart. There Ho is trivalent, with its 4f electrons held in the core, so their levels are left out of the gap.", "check_against_measurements": "This method missed its check: for six elements, differences between mean shifts were 0.32 V off, where 0.25 was allowed and predicting no change gives 0.44. That supports a large change's direction, and not its size. The other quantities are unchecked. No measured shift was compared for Ge. No measured shift was compared for Ho.", "limits": "There is no silicon channel, gate metal or fixed charge, and the layer was put at the interface by hand. The potentials have no explicit long-range electrostatics. PET-MAD's energies favour large dipoles more than r²SCAN's do, so it probably exaggerates differences between layers. The slab's free faces can set its gap. The melt's height is fixed by an assumed volume for each oxide, which the added thickness mostly repeats.", "note": "This is one small glass. Its step scatters from glass to glass by 0.6 to 1.2 V, depending on the layer, so only the mean of many is a prediction. A state's shares are as our DFT code divides it among the atoms, and another division would give other shares.", "caution": "Some of these results are doubtful; see the notes after them.", "zero_of_the_shifts": "The blank only adds HfO₂ to HfO₂, which should shift nothing, yet its vacuum step lies 0.26 ± 0.05 V from that of the stack with no layer, for an unknown cause. So the zero of these shifts is unsure by about that much, and those from the blank were mostly more negative than the measured ones. This layer's mean shift is negative from the blank and positive from the stack with no layer, so the calculation doesn't show which way it moves a threshold.", "threshold_shift_of_all_cells_V": {"mean": -0.225, "standard_error": 0.069, "cells": 126, "mean_from_the_stack_with_no_layer": 0.033}, "r2SCAN": {"vacuum_step_hafnia_less_silica_eV": -0.71, "slab_gap_eV": 4.214, "highest_filled_state_shares": {"O": 0.95, "Si": 0.01, "Hf": 0.02, "Ge": 0.01, "Ho": 0.01}, "lowest_empty_state_shares": {"O": 0.61, "Si": 0.3, "Hf": 0.02, "Ge": 0.05, "Ho": 0.02}, "threshold_shift_V": -0.345, "largest_force_left_eV_per_angstrom": 0.091, "dopants": {"Ge": {"effective_coordination_number": 4.05, "oxygen_bond_angstrom": 1.759, "share_of_its_oxygens_on_Si": 0.62, "share_of_its_oxygens_on_Hf": 0.25}, "Ho": {"effective_coordination_number": 5.13, "oxygen_bond_angstrom": 2.251, "share_of_its_oxygens_on_Si": 0.31, "share_of_its_oxygens_on_Hf": 0.56}}, "Si_O_Si_bridges": 39, "oxygens_on_one_Si": 16, "O_O_bonds": 0}, "structure_from_the_learned_potentials": {"cell_angstrom": [10.5, 10.5, 29.0], "elements": "O Si O O O Si Si Si Si O O Si O O Si O O Si O O O Si O O O O O Si Si Si O O O O O Si O Si O Si O O O Si Si O O O Si Si O O Si O Si O O O O O O Si O O Si O O O O O O Si Hf O O Hf O Hf O Hf O O Hf O Hf O O O O O Hf Hf Hf O O Hf O O O Hf O Hf O Hf O O O O Hf Hf Hf Hf O Hf O O O Hf O O O O O Hf O Hf O O O O Hf O O O O Hf O O O O O Hf O O Ge O Ho Ho O O O O Ge O O O O O O Ge O Ho Ho Ge O O", "tags": "0001011010000111101011011110001101000101110000011001111010000110010101112222112111222211111122212211222211112211122221122121221111122111212222111111111111111111111111", "positions_angstrom": [[9.705, 2.914, 5.168], [5.353, 4.503, 6.579], [2.316, 9.972, 5.693], [3.913, 6.381, 11.272], [0.91, 6.389, 7.509], [7.603, 4.744, 13.041], [6.51, 2.023, 13.845], [0.956, 6.766, 5.91], [1.019, 7.69, 12.736], [6.154, 0.969, 7.775], [7.594, 1.298, 5.607], [10.492, 2.656, 8.319], [0.578, 3.699, 7.223], [5.992, 9.008, 8.944], [5.122, 2.53, 11.132], [1.773, 7.316, 9.951], [0.509, 0.053, 12.596], [9.18, 1.547, 5.945], [8.526, 9.933, 12.136], [6.654, 5.392, 6.2], [0.715, 3.396, 12.07], [2.008, 10.276, 11.93], [1.204, 1.643, 8.697], [8.955, 2.039, 11.607], [4.938, 6.609, 14.374], [5.926, 1.859, 12.349], [8.814, 4.599, 11.955], [7.882, 5.614, 7.205], [3.874, 9.891, 6.23], [2.011, 6.292, 8.695], [10.258, 7.996, 11.763], [6.328, 6.252, 9.865], [5.508, 2.968, 6.062], [1.554, 6.168, 12.343], [10.183, 0.298, 5.596], [0.75, 9.684, 6.159], [4.953, 0.424, 5.527], [7.105, 7.903, 9.086], [9.308, 1.839, 7.544], [2.368, 6.141, 10.957], [10.03, 10.112, 9.96], [3.86, 3.364, 11.548], [0.666, 5.363, 5.087], [6.073, 1.426, 6.209], [3.725, 6.947, 6.392], [9.153, 5.271, 6.361], [5.13, 4.514, 8.2], [2.212, 5.018, 9.719], [9.81, 3.402, 11.323], [10.303, 4.247, 5.902], [4.221, 5.457, 5.935], [9.968, 3.417, 9.67], [0.895, 0.059, 9.178], [8.238, 8.181, 10.174], [6.33, 4.618, 9.265], [3.804, 10.355, 7.794], [6.212, 3.382, 10.241], [2.442, 7.147, 5.456], [4.506, 8.368, 6.155], [0.769, 9.697, 7.792], [0.193, 8.203, 5.693], [6.418, 7.215, 14.01], [6.694, 8.509, 14.895], [7.91, 7.113, 7.856], [4.909, 0.551, 8.744], [2.25, 8.727, 12.385], [7.689, 4.542, 8.427], [4.69, 1.268, 10.098], [3.37, 6.848, 7.988], [2.054, 10.332, 10.292], [6.164, 4.922, 12.263], [9.309, 9.07, 11.012], [0.955, 6.505, 23.475], [0.947, 2.503, 21.907], [0.955, 5.028, 22.091], [4.453, 1.251, 23.487], [9.782, 8.928, 20.272], [2.765, 9.834, 18.022], [2.705, 5.354, 23.907], [0.862, 2.348, 19.783], [2.19, 9.262, 16.253], [10.049, 5.129, 16.445], [6.203, 3.914, 22.381], [6.205, 0.103, 23.913], [0.952, 1.248, 23.487], [7.951, 10.281, 22.093], [9.539, 1.191, 19.677], [2.464, 3.616, 20.174], [9.7, 6.416, 19.929], [2.04, 1.961, 15.484], [3.891, 2.275, 16.226], [6.132, 10.058, 18.212], [7.954, 6.504, 23.478], [4.45, 7.752, 21.899], [0.953, 10.283, 22.085], [9.648, 4.954, 18.43], [2.702, 2.545, 23.861], [7.948, 2.504, 21.901], [8.087, 3.505, 18.061], [9.94, 10.19, 18.423], [6.206, 7.794, 23.855], [7.952, 1.252, 23.485], [4.454, 10.279, 22.098], [2.703, 3.912, 22.385], [1.064, 5.958, 18.364], [0.724, 8.55, 18.126], [1.462, 0.611, 18.936], [6.414, 3.825, 20.157], [6.203, 9.166, 22.383], [9.702, 9.169, 22.371], [8.114, 7.724, 19.767], [2.842, 4.893, 18.666], [6.213, 8.575, 20.144], [4.454, 6.499, 23.482], [2.697, 7.797, 23.852], [9.696, 2.548, 23.863], [7.949, 7.754, 21.892], [0.959, 7.439, 19.835], [3.03, 5.997, 16.604], [9.704, 5.359, 23.905], [4.452, 5.028, 22.092], [9.708, 3.691, 20.215], [9.704, 7.799, 23.842], [4.342, 7.583, 19.849], [4.45, 2.5, 21.902], [2.702, 9.165, 22.377], [2.699, 6.368, 20.133], [4.187, 0.68, 17.502], [4.511, 8.715, 18.18], [6.89, 0.153, 16.53], [6.271, 4.682, 18.242], [9.704, 0.104, 23.903], [6.204, 5.352, 23.906], [9.326, 9.368, 15.263], [2.703, 8.898, 20.075], [7.861, 2.419, 19.814], [2.699, 0.102, 23.906], [4.765, 5.85, 18.928], [7.953, 5.031, 22.09], [0.956, 7.753, 21.888], [6.2, 2.545, 23.856], [9.701, 3.916, 22.386], [6.578, 0.992, 19.4], [0.775, 3.417, 18.092], [9.325, 0.865, 12.824], [4.139, 3.568, 17.721], [10.468, 2.838, 16.058], [0.775, 10.304, 14.974], [7.421, 3.389, 13.93], [10.021, 1.66, 14.246], [8.094, 9.156, 18.318], [6.213, 7.705, 12.428], [7.715, 9.9, 15.216], [10.203, 0.829, 16.855], [0.774, 7.78, 14.308], [5.868, 5.037, 16.333], [5.369, 1.928, 14.955], [7.586, 0.776, 14.015], [7.635, 6.096, 13.97], [4.358, 5.426, 15.553], [7.672, 6.122, 18.532], [1.067, 7.006, 16.304], [2.496, 2.886, 13.104], [5.573, 6.382, 11.538], [3.609, 4.008, 14.833], [2.94, 0.818, 12.681]]}, "structure_after_r2SCAN": {"cell_angstrom": [10.5, 10.5, 29.0], "elements": "O Si O O O Si Si Si Si O O Si O O Si O O Si O O O Si O O O O O Si Si Si O O O O O Si O Si O Si O O O Si Si O O O Si Si O O Si O Si O O O O O O Si O O Si O O O O O O Si Hf O O Hf O Hf O Hf O O Hf O Hf O O O O O Hf Hf Hf O O Hf O O O Hf O Hf O Hf O O O O Hf Hf Hf Hf O Hf O O O Hf O O O O O Hf O Hf O O O O Hf O O O O Hf O O O O O Hf O O Ge O Ho Ho O O O O Ge O O O O O O Ge O Ho Ho Ge O O", "tags": "0001011010000111101011011110001101000101110000011001111010000110010101112222112111222211111122212211222211112211122221122121221111122111212222111111111111111111111111", "positions_angstrom": [[9.705, 2.914, 5.168], [5.353, 4.503, 6.579], [2.316, 9.972, 5.693], [3.921, 6.359, 11.25], [0.91, 6.389, 7.509], [7.649, 4.795, 12.986], [6.575, 2.072, 13.798], [0.956, 6.766, 5.91], [1.042, 7.695, 12.746], [6.154, 0.969, 7.775], [7.594, 1.298, 5.607], [10.492, 2.656, 8.319], [0.578, 3.699, 7.223], [6.004, 9.02, 8.955], [5.122, 2.541, 11.128], [1.778, 7.316, 9.948], [0.54, 0.046, 12.563], [9.18, 1.547, 5.945], [8.547, 9.96, 12.115], [6.654, 5.392, 6.2], [0.774, 3.444, 12.034], [2.036, 10.274, 11.911], [1.204, 1.643, 8.697], [9.019, 2.059, 11.618], [5.021, 6.627, 14.344], [5.959, 1.876, 12.322], [8.863, 4.628, 11.913], [7.882, 5.614, 7.205], [3.874, 9.891, 6.23], [2.011, 6.292, 8.695], [10.269, 7.999, 11.785], [6.324, 6.284, 9.84], [5.508, 2.968, 6.062], [1.566, 6.172, 12.338], [10.183, 0.298, 5.596], [0.75, 9.684, 6.159], [4.953, 0.424, 5.527], [7.116, 7.903, 9.092], [9.308, 1.839, 7.544], [2.368, 6.132, 10.949], [10.054, 10.104, 9.96], [3.862, 3.36, 11.576], [0.666, 5.363, 5.087], [6.073, 1.426, 6.209], [3.725, 6.947, 6.392], [9.153, 5.271, 6.361], [5.13, 4.514, 8.2], [2.208, 5.014, 9.708], [9.857, 3.421, 11.311], [10.303, 4.247, 5.902], [4.221, 5.457, 5.935], [9.98, 3.43, 9.657], [0.909, 0.057, 9.176], [8.259, 8.176, 10.175], [6.33, 4.634, 9.262], [3.804, 10.355, 7.794], [6.199, 3.401, 10.236], [2.442, 7.147, 5.456], [4.506, 8.368, 6.155], [0.769, 9.697, 7.792], [0.193, 8.203, 5.693], [6.474, 7.27, 13.954], [6.766, 8.56, 14.84], [7.91, 7.113, 7.856], [4.909, 0.551, 8.744], [2.272, 8.727, 12.373], [7.689, 4.542, 8.427], [4.689, 1.285, 10.088], [3.37, 6.848, 7.988], [2.086, 10.328, 10.272], [6.208, 4.964, 12.215], [9.325, 9.072, 11.016], [1.154, 6.49, 23.42], [1.145, 2.488, 21.852], [1.154, 5.013, 22.036], [4.652, 1.236, 23.432], [9.983, 8.914, 20.214], [2.947, 9.816, 17.954], [2.903, 5.339, 23.852], [1.049, 2.332, 19.735], [2.34, 9.284, 16.187], [10.264, 5.135, 16.406], [6.401, 3.899, 22.326], [6.404, 0.088, 23.858], [1.15, 1.233, 23.432], [8.15, 10.266, 22.038], [9.724, 1.183, 19.617], [2.648, 3.604, 20.107], [9.891, 6.411, 19.866], [2.127, 1.969, 15.439], [3.99, 2.259, 16.185], [6.313, 10.05, 18.174], [8.152, 6.489, 23.422], [4.648, 7.737, 21.844], [1.152, 10.268, 22.03], [9.852, 4.941, 18.385], [2.9, 2.53, 23.806], [8.147, 2.489, 21.846], [8.29, 3.491, 17.994], [10.14, 10.174, 18.394], [6.404, 7.779, 23.8], [8.151, 1.238, 23.43], [4.653, 10.264, 22.043], [2.902, 3.898, 22.33], [1.27, 5.921, 18.34], [0.91, 8.513, 18.064], [1.64, 0.589, 18.879], [6.615, 3.824, 20.084], [6.401, 9.151, 22.328], [9.901, 9.154, 22.316], [8.306, 7.721, 19.71], [3.057, 4.898, 18.637], [6.408, 8.585, 20.085], [4.652, 6.484, 23.427], [2.895, 7.782, 23.797], [9.894, 2.534, 23.808], [8.147, 7.739, 21.837], [1.161, 7.42, 19.789], [3.197, 5.993, 16.572], [9.903, 5.344, 23.85], [4.651, 5.013, 22.037], [9.902, 3.683, 20.17], [9.902, 7.784, 23.787], [4.541, 7.582, 19.795], [4.648, 2.485, 21.847], [2.9, 9.15, 22.322], [2.91, 6.366, 20.096], [4.342, 0.683, 17.453], [4.698, 8.702, 18.114], [7.055, 0.176, 16.496], [6.486, 4.692, 18.174], [9.903, 0.09, 23.848], [6.402, 5.338, 23.85], [9.417, 9.458, 15.01], [2.891, 8.884, 20.012], [8.056, 2.416, 19.759], [2.897, 0.087, 23.851], [4.979, 5.844, 18.882], [8.151, 5.016, 22.035], [1.154, 7.738, 21.833], [6.399, 2.53, 23.801], [9.9, 3.901, 22.331], [6.773, 0.987, 19.346], [0.898, 3.363, 18.038], [9.38, 0.871, 12.83], [4.28, 3.559, 17.643], [10.584, 2.81, 16.038], [0.895, 10.322, 14.934], [7.454, 3.451, 13.884], [10.142, 1.697, 14.213], [8.285, 9.155, 18.264], [6.212, 7.762, 12.382], [7.802, 9.945, 15.13], [10.367, 0.76, 16.78], [0.849, 7.776, 14.324], [6.012, 5.035, 16.276], [5.467, 1.924, 14.932], [7.672, 0.849, 13.964], [7.699, 6.163, 13.886], [4.495, 5.4, 15.502], [7.855, 6.124, 18.48], [1.253, 6.991, 16.29], [2.5, 2.868, 13.119], [5.575, 6.418, 11.525], [3.721, 4.002, 14.773], [2.96, 0.82, 12.672]]}, "notes_on_the_results": {"known_limit": "Where our DFT code holds a lanthanide's 4f shell in the core, it uses pslibrary's PAW files with an added f projector. That projector was set by agreement with VASP, so a repeat in VASP isn't wholly independent. "}, "run_times": ["melt and quench of 2 cells with the learned potential PET-MAD, 64 runs (166 atoms): 2,345 to 5,804 s each on 4 vCPUs (AMD EPYC, Intel Xeon).", "r²SCAN relaxation in our DFT code, 127 runs (166 atoms): 104 to 1,293 s each on 16 vCPUs (AMD EPYC, Intel Xeon).", "HSE06 single point in our DFT code, 4 runs (166 atoms): 643 to 992 s each on 16 vCPUs (AMD EPYC)."]}